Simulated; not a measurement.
{"step": "SiH2N(C(CH3)(NCH(CH3)2))(CH(CH3)2)* → iPr-amd* + SiH2*", "abbreviations": {"iPr-amd": "N,N'-diisopropylacetamidinate, C8H17N2"}, "face": "Cu(111)", "about": "Part of a network of reactions for the thermal atomic layer deposition of Cu on itself. The slab was cut from the crystal at rev-vdW-DF2's lattice (a = 3.608 Å), and is 6.2 Å thick, with its lowest 50% of atoms held. In rev-vdW-DF2's tests of this slab with Cl, CO and an adatom, a finer k-mesh than the energies' moved an energy of adsorption by up to 0.02 eV (1.4%), a wider cell (where the site was the same) by 0.03 eV (2.2%), and more held layers by 0.04 eV (3.0%), where the percentages are of those energies' mean size.", "method": "Plane-wave PAW DFT in our DFT code. rev-vdW-DF2 made the structures and vibrations, from starts that learned potentials proposed, and r²SCAN+rVV10, optB88-vdW and RPBE are single points on those structures. optB88-vdW is close kin to rev-vdW-DF2, so their agreement shows little, and RPBE has no dispersion, so it binds large fragments too weakly. A star marks what is adsorbed. Each fragment is alone in its cell on a clean face, where a film that grows is crowded and rough. Energies are electronic, with no zero-point energy unless they say so. The slab is Cu100, with its lowest 50 atoms held, in a cell of 1.41 nm² by 25 Å, with a dipole correction. Its k-mesh is 2×2 shifted for structures and 3×3 shifted for energies, which are extrapolated from a Gaussian smearing of 0.2 eV. Each energy had a search for lower electronic states. rev-vdW-DF2's also tested for a magnet, and the other methods have spin only where it found one. Wavenumbers are with the slab held still, so by the reduced mass the stretch of a bond to one of its atoms is too low, by up to about half where that atom is much the lighter. Reactants and products are each at their lowest found, and apart, from runs that aren't among those timed here. Atoms count as bonded within 1.22 times the sum of their covalent radii plus 0.1 Å, and hollows of different stacking aren't told apart.", "search": "The learned potential PET-MAD began 18 scans and 40 guesses with the bonds half made, and refined the lowest, which it also tried at 24 other places. Another learned potential climbed from 32 copies of the lowest tops. DFT tried 3 of the lowest paths, and a lower one may exist. Moves between sites and conformers are taken to be faster than the step. One calculator jumped between all these structures, which is the likely cause of any warning on its trajectory's energy.", "known_errors": ["Against 15 barriers of small molecules on Ru, Rh, Ir and NiAl, derived from measurements (three are those of functionals that match molecular beams, one of them RPBE), the mean absolute error was 0.41 eV (46% of the mean size) in rev-vdW-DF2, 0.50 (55%) in r²SCAN+rVV10, 0.35 (39%) in optB88-vdW and 0.16 (18%) in RPBE. On average rev-vdW-DF2 put the 7 from the gas 0.56 eV (77%) too low, the 5 splittings on the surface 0.29 eV (31%) too low and the 3 recombinations 0.28 eV (22%) too high. In rev-vdW-DF2, 29 differences between them of over 0.2 eV (0.87 on average) were 58% off, and 86% had the right sign. So rev-vdW-DF2 missed our pass mark (0.2 eV and 25%, with differences under 50% off and 85% right in sign). RPBE met it. Trends between faces are barely tested. No measured case had a halogen, a precursor or a large ligand, or was on Mo or a silicide.", "A random 162 steps were searched again on PET-MAD alone, about three times as hard and from another seed. In rev-vdW-DF2 its top was over 0.1 eV lower (about 14% of a typical barrier) in 24, and that much higher in 11. Only 10 of the lower ones were converged saddles that lead to the products, and those were at most 0.5 eV lower.", "As a test of the program alone, VASP made r²SCAN+rVV10 single points on the same structures for 1099 steps of smaller fragments without spin. Its barriers differed from our DFT code's by a mean 0.004 eV (0.6% of their mean size), and by at most 0.03."], "outcome": "The top is a saddle that was converged on DFT's forces, with a negative curvature along its mode. DFT relaxations from its two sides gave the structures before and after it. Those could stop at 0.05 eV/Å, so either may be a shelf and no true minimum.", "top_above_the_reactants_eV": {"rev-vdW-DF2": 0.77, "r²SCAN+rVV10": 0.64, "optB88-vdW": 0.84, "RPBE": 1.13, "range": "0.49 eV, 58% of their mean size (0.20 eV without RPBE)"}, "reaction_energy_eV": {"rev-vdW-DF2": 0.54, "r²SCAN+rVV10": 0.35, "optB88-vdW": 0.62, "RPBE": 0.67, "range": "0.32 eV, 59% of their mean size (0.27 eV without RPBE)", "signs": "agree"}, "rates": {"about": "By transition-state theory, at kT/h over the highest in free energy of the top and the two sides, with no tunnelling, diffusion or count of equivalent paths. Where two fragments meet, a constant is per site, and is to be multiplied by both coverages. The adsorbate's atoms vibrate harmonically on a rigid slab, with imaginary modes and those under 50 cm⁻¹ raised to that, which understates the entropy of what is loosely bound.", "°C": [200, 300, 400], "forward": {"rev-vdW-DF2_zero_point_change_to_the_top_eV": -0.07, "rev-vdW-DF2_prefactor_over_the_top_at_300_°C_per_s": "1.0e+12", "log10_rate_constant_per_s": {"rev-vdW-DF2": [4.5, 5.8, 6.7], "r²SCAN+rVV10": [5.9, 6.9, 7.7], "optB88-vdW": [3.8, 5.2, 6.3], "RPBE": [0.7, 2.7, 4.1], "range": [5.2, 4.2, 3.6], "range_without_RPBE": [2.1, 1.7, 1.4]}}, "backward": {"rev-vdW-DF2_zero_point_change_to_the_top_eV": 0.01, "rev-vdW-DF2_prefactor_over_the_top_at_300_°C_per_s": "1.1e+12", "log10_rate_constant_per_s": {"rev-vdW-DF2": [9.5, 9.9, 10.2], "r²SCAN+rVV10": [8.8, 9.4, 9.7], "optB88-vdW": [9.6, 10.0, 10.3], "RPBE": [7.1, 7.9, 8.5], "range": [2.5, 2.1, 1.8], "range_without_RPBE": [0.8, 0.6, 0.6]}}}, "in_rev-vdW-DF2": {"apart": {"SiH2N(C(CH3)(NCH(CH3)2))(CH(CH3)2)*": "N to 1 Cu; Si to 3 Cu", "iPr-amd*": "N to 1 Cu (×2)", "SiH2*": "Si to 3 Cu; H to 1 Cu"}, "along_the_path": {"before": {"eV_against_the_top_on_the_structures_mesh": -0.66, "parting_N17–Si18_Å": 1.84, "bonded": "N to 1 Cu; Si to 3 Cu; H to 1 Cu"}, "top": {"eV_against_the_top_on_the_structures_mesh": 0.0, "parting_N17–Si18_Å": 2.81, "bonded": "N to 1 Cu (×2); Si to 3 Cu; H to 1 Cu"}, "after": {"eV_against_the_top_on_the_structures_mesh": -0.06, "parting_N17–Si18_Å": 3.5, "bonded": "N to 1 Cu (×2); Si to 3 Cu; H to 1 Cu"}}, "at_the_top": {"bonds_to_the_slab_Å": {"N6–Cu(s)": [2.0], "N17–Cu(s)": [2.04], "Si18–Cu(s)": [2.24, 2.33, 2.44], "H20–Cu(s)": [1.77]}, "own_bonds_Å": {"C1–C5": 1.52, "C5–N6": 1.33, "N6–C7": 1.48, "C7–C9": 1.53, "C7–C13": 1.53, "C5–N17": 1.36, "Si18–H19": 1.5, "Si18–H20": 1.58, "N17–C21": 1.49, "C21–C23": 1.53, "C21–C27": 1.52}, "bader_charge_e": -0.29, "bader_charges_e": {"C1": 0.02, "C5": 0.99, "N6": -1.1, "C7": 0.33, "C9": 0.02, "C13": 0.02, "N17": -1.07, "Si18": 1.35, "C21": 0.34, "C23": 0.01, "C27": 0.01}, "work_function_eV": {"clean": 5.04, "with_it": 3.95}, "d_band_centre_of_the_bonded_atoms_when_clean_eV": -2.45, "largest_move_of_a_slab_atom_Å": 0.36, "wavenumbers_cm-1": "107i 41 52 61 80 93 108 146 153 154 172 174 206 208 223 241 274 291 298 332 339 382 411 423 433 447 475 489 500 556 586 675 766 804 859 883 892 899 926 930 987 1004 1018 1041 1082 1103 1116 1120 1153 1162 1256 1276 1291 1320 1328 1336 1346 1348 1353 1367 1396 1413 1415 1419 1423 1428 1430 1444 1447 1465 1484 1696 2073 2674 2805 2874 2929 2934 2946 2957 2965 2975 2989 2994 3008 3010 3016 3019 3020 3147", "structure_Å": "C1 0.00 0.00 4.45; H2 -0.62 -0.83 4.78; H3 0.99 -0.12 4.90; H4 -0.44 0.93 4.85; C5 0.09 0.08 2.93; N6 -0.47 -0.84 2.17; C7 -1.22 -1.99 2.73; H8 -1.53 -2.56 1.82; C9 -0.36 -3.01 3.49; H10 -0.92 -3.95 3.59; H11 -0.06 -2.68 4.49; H12 0.56 -3.22 2.91; C13 -2.56 -1.63 3.39; H14 -3.15 -2.55 3.51; H15 -3.13 -0.96 2.73; H16 -2.46 -1.16 4.37; N17 0.72 1.16 2.39; Si18 -1.47 2.79 1.73; H19 -1.49 3.13 3.19; H20 -2.01 1.31 1.77; C21 1.65 1.89 3.29; H22 1.22 1.90 4.30; C23 3.00 1.17 3.36; H24 3.50 1.22 2.37; H25 3.66 1.63 4.10; H26 2.88 0.10 3.60; C27 1.85 3.36 2.95; H28 2.41 3.48 1.99; H29 2.47 3.83 3.72; H30 0.91 3.91 2.87; Cu(s) -0.47 -0.84 0.17; Cu(s) 0.79 1.42 0.36; Cu(s) -0.45 3.67 -0.06; Cu(s) -1.88 1.28 0.01; Cu(s) -3.05 3.63 0.07"}}, "notes": ["Whatever has over nine atoms other than H is in a wider cell than the rest. Each energy is taken against its own cell's clean slab."], "run_times": ["a search for a fragment's poses with the learned potential PET-MAD (130 atoms): 1,017 s on 16 vCPUs (AMD EPYC).", "a search for a step's saddles with the learned potential PET-MAD (130 atoms): 1,200 s on 16 vCPUs (Intel Xeon).", "rev-vdW-DF2 search for a saddle and its ends in our DFT code, with the learned potential PET-MAD choosing the steps (130 atoms): 3,713 s on 16 vCPUs (Intel Xeon).", "rev-vdW-DF2 relaxation of a slab in our DFT code (100 atoms): 52 s on 16 vCPUs (AMD EPYC).", "rev-vdW-DF2 single point on a slab in our DFT code, with a search for lower electronic states, 3 runs (100 to 130 atoms): 39 to 2,155 s each on 16 vCPUs (AMD EPYC, Intel Xeon).", "r²SCAN+rVV10 single point on a slab in our DFT code, with a search for lower electronic states, 2 runs (100 to 130 atoms): 264 to 594 s each on 16 vCPUs (AMD EPYC, Intel Xeon).", "optB88-vdW single point on a slab in our DFT code, with a search for lower electronic states, 2 runs (100 to 130 atoms): 184 to 194 s each on 16 vCPUs (Intel Xeon).", "RPBE single point on a slab in our DFT code, with a search for lower electronic states, 2 runs (100 to 130 atoms): 107 to 118 s each on 16 vCPUs (Intel Xeon).", "searches for saddles and their ends with a learned potential, and not DFT (130 atoms): 29 s on one shared H100.", "rev-vdW-DF2 force constants of an adsorbate by finite differences in our DFT code, 5 runs (130 atoms): 1,240 to 3,475 s each on 16 vCPUs (AMD EPYC, Intel Xeon)."]}